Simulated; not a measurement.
{"formula": "YCo4Sb2", "space_group": "P4_2/mnm", "property": "magnetocrystalline anisotropy and orbital moments", "method": {"name": "r²SCAN with spin–orbit coupling, in the projected form, by second variation, summed by tetrahedra, without the spins' canting", "program": "dft", "known_error": "On 20 ferromagnetic metals in our tests, given their measured structures and orders, it had the measured easy direction for 16 and the anisotropy constant within a factor of two for 10, but another order can reverse its sign. r²SCAN has no unique form for spins that can tilt. On 60 random magnets with small cells, in the DFT code but with smearing, older PAW data and coarser k-meshes, the spin–orbit part in its multicollinear form, which we trust less, differed from the projected form's by a median of 21%, and had the other sign for 6."}, "notes": ["The anisotropy field is 2K/M, the magnetic hardness is √(K/μ₀M²), and the bound on the energy product is for a coercivity as large as that field.", "The anisotropy is for 0 K, and includes the dipolar energy. We haven't tested the orbital moments against measurements.", "The remaining notes are on the crystal's structure and ground state.", "r²SCAN puts the magnetic metals Cr, Fe and Co too low in energy beside many of their compounds, so one that has been made can seem unstable, most of all where that element is among its competing phases.", "r²SCAN can give a metal moments that are too large, or that the real one lacks, and can choose the wrong order."], "values": {"anisotropy_constant_MJ_per_m3": 1.56, "anisotropy_energy_meV_per_magnetic_atom": 0.28, "easy_axis": "c", "direction_is_clear_of_the_k_point_error": true, "anisotropy_field_T": 6.3, "magnetic_hardness_parameter": 2.25, "bound_on_the_energy_product_kJ_per_m3": 77, "spin_magnetisation_T": 0.62, "orbital_moments_μB": {"spins along c": {"Y": -0.012, "Co": 0.094}, "spins along a": {"Y": -0.007, "Co": 0.079}}}, "structure": {"cell": {"a": 7.571, "c": 4.053}, "sites": [["Y", "2a", 0, 0, 0], ["Co", "8i", 0.1317, 0.587, 0], ["Sb", "4f", 0.2835, 0.2835, 0]], "relaxed_in": "r²SCAN", "starting_structure": "a guess, made by putting other elements into a known structure and scaling its cell"}, "ground_state": {"method": "r²SCAN", "program": "dft", "energy_above_hull_meV_per_atom": 227, "magnetic_order": "ferromagnetic"}, "notes_on_the_results": {"notes": ["Spin–orbit coupling is added to the collinear state by second variation. In r²SCAN the spin moments within atomic spheres are Co 1.68 μB.", "The easy axis is c. Spins at right angles to it, along a, cost 0.282 meV per magnetic atom more, so K = 1.56 MJ/m³, to within about 0.04 from the k-points and how they are summed.", "In meV per magnetic atom, the energy along a less that along c is made of +0.280 from spin–orbit coupling in second variation with smearing, −0.006 from removing the smearing and +0.008 from the dipolar fields between the atoms (without a sample's shape). Half the change in each element's spin–orbit energy is Y +0.000, Co +0.241, Sb +0.031. That splits what two elements cause together equally between them, and would add up to the first part if second order were exact.", "Orbital moments are means over a site's atoms, projected on orthogonalised (Löwdin) atomic orbitals, in second variation, and positive where parallel to the atom's spin.", "The dipolar part is summed over the spin density of the run without spin–orbit coupling. It leaves out each atom's field on itself, taking an atom to be all the points that lie nearest to it.", "In its projected form, r²SCAN sees the spin density only along the direction that is being tested, so a tilt of the spins away from that direction has no exchange field. Symmetry lets the spins cant when they lie along some of these directions. The projected form leaves out the energy of that canting, which can exceed the whole anisotropy, and reverse its sign.", "The finest k-mesh has 1,800 points. The directions' energies are summed on it by tetrahedra, which have no smearing but converge more slowly with the k-mesh. The density, the spin and orbital moments and the elements' shares have a Gaussian smearing of 0.1 eV. The PAW data and the cutoff, of 561 eV, are the defaults of the DFT code."]}, "run_times": {"this_property": ["r²SCAN single point (14 atoms, 225 k-points, spin-polarised): 30 s on 8 vCPUs (Intel Xeon).", "NumPy and SciPy, dipolar sum over the spin density: 6 s on 8 vCPUs (Intel Xeon).", "r²SCAN single point with force-theorem magnetic anisotropy, continued from the converged state (14 atoms, 225 k-points, 1,800-point k-mesh for the non-self-consistent bands, spin-polarised): 4.3 min on 8 vCPUs (Intel Xeon).", "Together these used 40 vCPU-minutes."]}}